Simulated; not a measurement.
{"formula": "NaPrO2", "space_group": "I4_1/amd", "property": "self-trapping of a carrier as a small polaron", "of": {"carrier": "electron"}, "method": {"name": "r²SCAN supercell at one k-point, searched from several distortions in PBEsol, with the carrier's self-interaction avoided by taking its energy from an orbital of the distorted, neutral cell and its forces from a run with a twentieth of it, and corrected for the cell's size", "program": "VASP 6.6.1, with our DFT code for the permittivities, and pydefect 0.10.1 for the correction", "known_error": "In 34 cases in oxides and halides, of which only three were free holes, it agreed with measurement on whether a carrier traps itself."}, "notes": ["A starting distortion around a single atom was calculated for Pr and Na, and for no other element. The 4f shell of Pr is frozen, so the electron can't go into it here. If it does in the real crystal, it is trapped more deeply.", "The remaining notes are on the crystal's structure and ground state.", "Pr is calculated as trivalent, with its 4f electrons held in the core, so their moment and levels are left out. Its PAW file is pslibrary's, regenerated with an added f projector that was set by agreement with VASP.", "Pr's filled 4f level can really lie above the anions' bands, and narrow the gap greatly.", "The gap in r²SCAN is usually too narrow, unless a real 4f level lies inside it."], "caution": "The crystal's structure or ground state is in some doubt; see the notes after the results.", "structure": {"origin_choice": 2, "cell": {"a": 4.784, "c": 11.135}, "sites": [["Na", "4a", 0, 0.75, 0.125], ["Pr", "4b", 0, 0.25, 0.375], ["O", "8e", 0, 0.25, 0.156]], "relaxed_in": "r²SCAN", "starting_structure": "a calculated one from the Materials Project"}, "values": {"trapping_energy_eV": 0.0}, "ground_state": {"method": "r²SCAN", "program": "our DFT code", "energy_above_hull_meV_per_atom": 0, "magnetic_order_without_4f_moments": "none"}, "notes_on_the_results": {"notes": ["The supercell has 64 atoms, and its images lie 9.6 Å apart. In that cell, at one mean-value k-point, away from Γ, VASP relaxed three starting distortions with PBEsol, and then with r²SCAN the lowest that stayed localised and the likeliest that didn't. In r²SCAN, at that k-point, the undistorted cell's lowest empty orbital is 45% on O, 36% on Na and 19% on Pr, counting only what lies within spheres about the atoms, which would miss much of it if it is s-like. The electron's level is the energy of the lowest empty orbital of the distorted, neutral cell.", "A localised electron is only metastable, and costs 0.39 eV more than a free one at the conduction-band bottom. So the trapping energy is given as 0. Its level lies 0.65 eV below that edge, and the distortion costs 1.04 eV.", "The carrier is shared by two Pr, which close from 3.67 to 3.50 Å and hold 27% of its orbital each.", "These energies already include pydefect's correction for the cell's small size, mostly for the ions' polarisation beyond it. It lowers the electron's energy by 0.38 eV and deepens its level by 0.78 eV, but those parts depend on the supercell, and only the totals belong to the crystal. The correction uses a high-frequency permittivity of 3.7, and a static permittivity of 14 to 27 by axis.", "The remaining notes are on the crystal's structure and ground state.", "Learned potentials relaxed some other structures of this formula and put them higher, and DFT didn't calculate them, so one may still be lower."]}, "run_times": {"this_property": ["Our DFT code, r²SCAN single point (8 atoms, 75 k-points): 6 s on 4 vCPUs (Intel Xeon).", "Our DFT code, r²SCAN DFPT Γ-point phonons, permittivity and Born charges with their ground state (8 atoms, 75 k-points, 144-point k-mesh for the field's response in a reduced basis, 384-point k-mesh for the sum of the electric susceptibility): 3.3 min on 4 vCPUs (AMD EPYC).", "pydefect, finite-size charge corrections, 3 runs: 2 to 5 s each on 4 vCPUs (Intel Xeon), summing to 12 s."]}}